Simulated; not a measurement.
{"formula": "Ca3Y3ScSe8", "space_group": "R-3m", "property": "band gap", "method": {"name": "HSE06, without phonons or spin–orbit coupling", "program": "dft", "known_error": "In our tests HSE06 closed several narrow gaps, of up to 0.3 eV, and an optical one of 0.75 eV. A zero can also be false where the real crystal has a lower symmetry."}, "notes": ["The calculation keeps the crystal's symmetry, so it could miss a gap that needs orbitals or charges to order, or atoms to pair."], "structure": {"cell": {"a": 8.091, "c": 20.277}, "sites": [["Ca", "9d", 0.5, 0, 0.5], ["Y", "9e", 0.5, 0, 0], ["Sc", "3a", 0, 0, 0], ["Se", "6c", 0, 0, 0.2512], ["Se", "18h", 0.1619, 0.8381, 0.0788]], "relaxed_in": "r²SCAN+rVV10", "starting_structure": "a calculated one from the Alexandria database"}, "values": {"band_gap_eV": 0.0}, "ground_state": {"method": "r²SCAN+rVV10", "program": "dft", "energy_above_hull_meV_per_atom": 21, "band_gap_eV": 0.0, "magnetic_order": "none"}, "notes_on_the_results": {"notes": ["The remaining notes are on the crystal's structure and ground state.", "The ground state's Fermi level lies about 0.9 eV above a gap of about 1.6 eV, with 2 electrons between them for every 15 atoms."]}, "run_times": {"this_property": ["HSE06 single point with band energies (15 atoms, 50 k-points, bands at 5 k-points): 55 s on 16 vCPUs (AMD EPYC)."]}}